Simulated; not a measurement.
{"material": "CaZrO₃/SrHfO₃ on Sr₀.₅Ca₀.₅Zr₀.₇₅Sn₀.₂₅O₃(001)", "family": "junctions of perovskite oxides", "design": {"substrate": "Sr0.5Ca0.5Zr0.75Sn0.25O3", "face": "001", "first": "CaZrO3", "second": "SrHfO3"}, "junction": "CaZrO₃/SrHfO₃ on Sr₀.₅Ca₀.₅Zr₀.₇₅Sn₀.₂₅O₃(001)", "structure": "perovskite", "substrate": "Sr₀.₅Ca₀.₅Zr₀.₇₅Sn₀.₂₅O₃", "face": "(001)", "method": {"program": "dft", "version": "0.2.0 for most permittivities and relaxations of superlattices", "settings": "PAW at 520 eV. Each layer is relaxed in r²SCAN as a strained bulk crystal. Its band edges are those of a dielectric-dependent hybrid, which is PBE0 with its share of exact exchange set once to the inverse of the layer's electronic permittivity in r²SCAN. r²SCAN adds the shifts from a finer k-mesh and from spin–orbit coupling. The potentials at the atoms of an r²SCAN superlattice line up the two layers, whose middles are held while the interfaces relax, and the barriers are the mean of its two interfaces'."}, "check_against_measurements": {"summary": "The barrier for holes was compared with five measured junctions (Schafranek et al., 2011; Treske et al., 2015; Baniecki et al., 2017; Kim et al., 2019; Hoffmann et al., 2026), which are too few for a verdict. Two of the five are photoemission values that their authors think 0.3 and 0.4 eV too small, and two more junctions were left out since laboratories disagree. Its mean error was 0.58 eV in a value, more than the measured values' mean size of 0.34 eV, and 0.43 eV in a change between two junctions, which beats predicting no change (0.73 eV) only through one of the five. Two barriers calculated as 1.1 eV were measured as 0.16 and 0.30 eV, and one calculated as −0.54 eV as 0.15 eV. HSE06, which hadn't been chosen beforehand, did better on the same five, with 0.37 eV in a value and 0.16 eV in a change. The barrier for electrons did worse than predicting no change, with a mean error of 1.2 eV on six junctions, whose values were derived from valence offsets and gaps, or from tunnelling fits that their authors call underestimates (Kim et al., 2017 and 2019; Cho et al., 2021). Alloys and the gaps are unchecked.", "properties": {"barrier for holes": {"bar": "missed, with too few cases, an error in a change of 0.43 eV, against a bar of 0.35 and 0.73 for predicting no change, and an error in a value of 0.58 eV, against a bar of 0.17", "least_change_taken_as_resolved": "0.75 eV"}}, "failed": {"barrier for electrons": "an error in a change of 0.83 eV, against a bar of 0.13 and 0.27 for predicting no change"}}, "warnings": "An alloy is one small ordered cell, the interfaces are undoped, and the atoms don't vibrate. Whether a layer could be grown, or would relax its strain, separate or take another structure, is untested. Each bulk layer keeps a centre of inversion, so a ferroelectric is calculated unpolarised. The superlattice's free planes can polarise. In five junctions with a titanate, barring their moves in the plane changed the r²SCAN line-up by up to 0.05 eV. Relaxed in the DFT code's r²SCAN, eleven alloys' lattice constants lay from 0.1% below to 0.8% above the interpolated ones, so an alloy's strains can be out by that much. Two B cations in equal amounts are in rock-salt order, whose gap may be far from a random alloy's. The layers share an AO plane at one interface and a BO₂ plane at the other, and the barriers are the mean of the two. Those planes leave no charge even where the cations' valences differ, so any electron gas is left out.", "definitions": "The barrier for electrons is the second layer's conduction edge less the first's, and that for holes is the first's valence edge less the second's. Of the four methods, the last is the result, and the only one that the check against measurements speaks of. The substrate only sets the lattice in the plane. Strain is positive under tension, against a lattice that in an alloy is interpolated linearly between calculated ones.", "barriers_from_the_first_layer_into_the_second_eV": {"r²SCAN": {"electrons": 0.291, "holes": -0.031}, "HSE06": {"electrons": 0.284, "holes": -0.0}, "dielectric-dependent hybrid": {"electrons": 0.319, "holes": 0.057}, "that hybrid with spin–orbit coupling": {"electrons": 0.263, "holes": 0.022}}, "calculated_alignment": "between straddling and staggered, as one barrier is under 0.1 eV", "layers": [{"material": "CaZrO₃", "is_an_ordered_model_of_an_alloy": false, "strains_along_the_cell_vectors_in_the_plane_percent": [0.88, 0.88], "principal_strains_in_the_plane_percent": [0.88, 0.88], "strain_along_the_growth_percent": -0.55, "mean_bonds_A": {"Zr–O": 2.106}, "mean_B_O_B_angles_degrees": {"in the plane": 147.0, "across the plane": 143.6}, "electronic_permittivity_r2scan": 4.26, "share_of_exact_exchange": 0.235, "orbitals_of_the_edges_r2scan": {"valence": {"O 2p": 0.99, "Zr 4p": 0.009}, "conduction": {"O 2p": 0.029, "Zr 4d": 0.97}}, "gap_eV": {"r²SCAN": 4.446, "HSE06": 5.506, "dielectric-dependent hybrid": 6.114, "that hybrid with spin–orbit coupling": 6.104}, "structure_before_relaxing_A": {"symbols": ["O", "O", "O", "O", "O", "O", "O", "O", "O", "O", "O", "O", "Zr", "Zr", "Zr", "Zr", "Ca", "Ca", "Ca", "Ca"], "cell": [[5.721, 0.0, 0.0], [0.0, 5.721, 0.0], [0.0, 0.0, 7.977871]], "positions": [[1.287225, 1.573275, -0.199447], [4.147725, 1.287225, 0.199447], [1.573275, 4.433775, -0.199447], [4.433775, 4.147725, 0.199447], [0.28605, 0.0, 1.994468], [2.57445, 2.8605, 1.994468], [1.287225, 1.573275, 4.188382], [4.147725, 1.287225, 3.789488], [1.573275, 4.433775, 4.188382], [4.433775, 4.147725, 3.789488], [-0.28605, 0.0, 5.983403], [3.14655, 2.8605, 5.983403], [0.0, 0.0, 0.0], [2.8605, 2.8605, 0.0], [0.0, 0.0, 3.988935], [2.8605, 2.8605, 3.988935], [2.8605, 0.0, 1.994468], [0.0, 2.8605, 1.994468], [2.8605, 0.0, 5.983403], [0.0, 2.8605, 5.983403]]}, "structure_after_relaxing_A": {"symbols": ["O", "O", "O", "O", "O", "O", "O", "O", "O", "O", "O", "O", "Zr", "Zr", "Zr", "Zr", "Ca", "Ca", "Ca", "Ca"], "cell": [[5.721, 0.0, 0.0], [0.0, 5.721, 0.0], [0.0, 0.0, 7.976221]], "positions": [[1.149339, 1.710638, 7.528465], [4.009839, 1.149862, 0.447755], [1.711161, 4.571138, 7.528465], [4.571661, 4.010362, 0.447755], [0.612717, 0.233146, 1.994055], [2.247783, 3.093646, 1.994055], [1.149339, 1.710638, 4.435866], [4.009839, 1.149862, 3.540355], [1.711161, 4.571138, 4.435866], [4.571661, 4.010362, 3.540355], [5.108283, -0.233146, 5.982165], [3.473217, 2.627354, 5.982165], [0.0, 0.0, 0.0], [2.8605, 2.8605, 0.0], [-0.0, -0.0, 3.98811], [2.8605, 2.8605, 3.98811], [2.921313, -0.260193, 1.994055], [-0.060813, 2.600307, 1.994055], [2.799687, 0.260193, 5.982165], [0.060813, 3.120693, 5.982165]]}}, {"material": "SrHfO₃", "is_an_ordered_model_of_an_alloy": false, "strains_along_the_cell_vectors_in_the_plane_percent": [-1.02, -1.02], "principal_strains_in_the_plane_percent": [-1.02, -1.02], "strain_along_the_growth_percent": 0.61, "mean_bonds_A": {"Hf–O": 2.075}, "mean_B_O_B_angles_degrees": {"in the plane": 156.4, "across the plane": 159.0}, "electronic_permittivity_r2scan": 4.09, "share_of_exact_exchange": 0.245, "orbitals_of_the_edges_r2scan": {"valence": {"O 2p": 0.978, "Hf 5p": 0.009, "Hf 4f": 0.01}, "conduction": {"O 2p": 0.024, "Hf 5d": 0.975}}, "gap_eV": {"r²SCAN": 4.706, "HSE06": 5.79, "dielectric-dependent hybrid": 6.49, "that hybrid with spin–orbit coupling": 6.389}, "structure_before_relaxing_A": {"symbols": ["O", "O", "O", "O", "O", "O", "O", "O", "O", "O", "O", "O", "Hf", "Hf", "Hf", "Hf", "Sr", "Sr", "Sr", "Sr"], "cell": [[5.721, 0.0, 0.0], [0.0, 5.721, 0.0], [0.0, 0.0, 8.224475]], "positions": [[1.287225, 1.573275, -0.205616], [4.147725, 1.287225, 0.205616], [1.573275, 4.433775, -0.205616], [4.433775, 4.147725, 0.205616], [0.286045, 0.0, 2.056119], [2.574455, 2.8605, 2.056119], [1.287225, 1.573275, 4.317853], [4.147725, 1.287225, 3.906622], [1.573275, 4.433775, 4.317853], [4.433775, 4.147725, 3.906622], [-0.286045, 0.0, 6.168356], [3.146545, 2.8605, 6.168356], [0.0, 0.0, 0.0], [2.8605, 2.8605, 0.0], [0.0, 0.0, 4.112237], [2.8605, 2.8605, 4.112237], [2.8605, 0.0, 2.056119], [0.0, 2.8605, 2.056119], [2.8605, 0.0, 6.168356], [0.0, 2.8605, 6.168356]]}, "structure_after_relaxing_A": {"symbols": ["O", "O", "O", "O", "O", "O", "O", "O", "O", "O", "O", "O", "Hf", "Hf", "Hf", "Hf", "Sr", "Sr", "Sr", "Sr"], "cell": [[5.721, 0.0, 0.0], [0.0, 5.721, 0.0], [0.0, 0.0, 8.224221]], "positions": [[1.208099, 1.652802, 7.941352], [4.068599, 1.207698, 0.282868], [1.652401, 4.513302, 7.941352], [4.512901, 4.068198, 0.282868], [0.372836, 0.081965, 2.056055], [2.487664, 2.942465, 2.056055], [1.208099, 1.652802, 4.394979], [4.068599, 1.207698, 3.829242], [1.652401, 4.513302, 4.394979], [4.512901, 4.068198, 3.829242], [5.348164, -0.081965, 6.168166], [3.233336, 2.778535, 6.168166], [-0.0, 0.0, -0.0], [2.8605, 2.8605, -0.0], [0.0, 0.0, 4.11211], [2.8605, 2.8605, 4.11211], [2.886632, -0.150758, 2.056055], [-0.026132, 2.709742, 2.056055], [2.834368, 0.150758, 6.168166], [0.026132, 3.011258, 6.168166]]}}], "superlattice": {"thicknesses_A": {"CaZrO₃": 21.9, "SrHfO₃": 26.7}, "atoms_held": [1, 3, 6, 8, 11, 14, 17, 20, 23, 26, 29, 31, 34, 36, 39, 42, 45, 48, 51, 53, 56, 59, 63, 66, 70, 73, 76, 79, 82, 85, 89, 92, 95, 98, 102, 105, 108, 111, 115, 118], "structure_before_relaxing_A": {"symbols": ["O", "O", "O", "O", "O", "O", "O", "O", "O", "O", "O", "O", "O", "O", "O", "O", "O", "O", "O", "O", "O", "O", "O", "O", "O", "O", "O", "O", "O", "O", "O", "O", "O", "Zr", "Zr", "Zr", "Zr", "Zr", "Zr", "Zr", "Zr", "Zr", "Zr", "Zr", "Ca", "Ca", "Ca", "Ca", "Ca", "Ca", "Ca", "Ca", "Ca", "Ca", "Ca", "O", "O", "O", "O", "O", "O", "O", "O", "O", "O", "O", "O", "O", "O", "O", "O", "O", "O", "O", "O", "O", "O", "O", "O", "O", "O", "O", "O", "O", "O", "O", "O", "O", "O", "O", "O", "O", "O", "O", "Hf", "Hf", "Hf", "Hf", "Hf", "Hf", "Hf", "Hf", "Hf", "Hf", "Hf", "Hf", "Hf", "Sr", "Sr", "Sr", "Sr", "Sr", "Sr", "Sr", "Sr", "Sr", "Sr", "Sr", "Sr", "Sr"], "cell": [[5.721, 0.0, 0.0], [0.0, 5.721, 0.0], [0.0, 0.0, 48.663326]], "positions": [[1.149339, 1.710638, 48.21557], [1.149339, 1.710638, 7.528465], [1.149339, 1.710638, 15.504686], [4.009839, 1.149862, 8.423976], [4.009839, 1.149862, 16.400197], [1.711161, 4.571138, 48.21557], [1.711161, 4.571138, 7.528465], [1.711161, 4.571138, 15.504686], [4.571661, 4.010362, 8.423976], [4.571661, 4.010362, 16.400197], [0.612717, 0.233146, 1.994055], [0.612717, 0.233146, 9.970276], [0.612717, 0.233146, 17.946497], [2.247783, 3.093646, 1.994055], [2.247783, 3.093646, 9.970276], [2.247783, 3.093646, 17.946497], [1.149339, 1.710638, 4.435866], [1.149339, 1.710638, 12.412087], [1.149339, 1.710638, 20.388308], [4.009839, 1.149862, 3.540355], [4.009839, 1.149862, 11.516576], [4.009839, 1.149862, 19.492797], [1.711161, 4.571138, 4.435866], [1.711161, 4.571138, 12.412087], [1.711161, 4.571138, 20.388308], [4.571661, 4.010362, 3.540355], [4.571661, 4.010362, 11.516576], [4.571661, 4.010362, 19.492797], [5.108283, 5.487854, 5.982165], [5.108283, 5.487854, 13.958386], [3.473217, 2.627354, 5.982165], [3.473217, 2.627354, 13.958386], [3.473217, 2.627354, 21.934607], [-0.0, -0.0, 0.0], [-0.0, -0.0, 7.976221], [-0.0, -0.0, 15.952442], [2.8605, 2.8605, 7.976221], [2.8605, 2.8605, 15.952442], [-0.0, -0.0, 3.98811], [-0.0, -0.0, 11.964331], [-0.0, -0.0, 19.940552], [2.8605, 2.8605, 3.98811], [2.8605, 2.8605, 11.964331], [2.8605, 2.8605, 19.940552], [2.921313, 5.460807, 1.994055], [2.921313, 5.460807, 9.970276], [2.921313, 5.460807, 17.946497], [5.660187, 2.600307, 1.994055], [5.660187, 2.600307, 9.970276], [5.660187, 2.600307, 17.946497], [2.799687, 0.260193, 5.982165], [2.799687, 0.260193, 13.958386], [0.060813, 3.120693, 5.982165], [0.060813, 3.120693, 13.958386], [0.060813, 3.120693, 21.934607], [1.208099, 1.652802, 23.707794], [1.208099, 1.652802, 31.932015], [1.208099, 1.652802, 40.156236], [4.068599, 1.207698, 24.273531], [4.068599, 1.207698, 32.497752], [4.068599, 1.207698, 40.721973], [4.068599, 1.207698, 0.282868], [1.652401, 4.513302, 23.707794], [1.652401, 4.513302, 31.932015], [1.652401, 4.513302, 40.156236], [4.512901, 4.068198, 24.273531], [4.512901, 4.068198, 32.497752], [4.512901, 4.068198, 40.721973], [4.512901, 4.068198, 0.282868], [0.372836, 0.081965, 26.046718], [0.372836, 0.081965, 34.270939], [0.372836, 0.081965, 42.49516], [2.487664, 2.942465, 26.046718], [2.487664, 2.942465, 34.270939], [2.487664, 2.942465, 42.49516], [1.208099, 1.652802, 28.385642], [1.208099, 1.652802, 36.609863], [1.208099, 1.652802, 44.834084], [4.068599, 1.207698, 27.819905], [4.068599, 1.207698, 36.044126], [4.068599, 1.207698, 44.268347], [1.652401, 4.513302, 28.385642], [1.652401, 4.513302, 36.609863], [1.652401, 4.513302, 44.834084], [4.512901, 4.068198, 27.819905], [4.512901, 4.068198, 36.044126], [4.512901, 4.068198, 44.268347], [5.348164, 5.639035, 21.934608], [5.348164, 5.639035, 30.158829], [5.348164, 5.639035, 38.38305], [5.348164, 5.639035, 46.607271], [3.233336, 2.778535, 30.158829], [3.233336, 2.778535, 38.38305], [3.233336, 2.778535, 46.607271], [-0.0, -0.0, 23.990663], [-0.0, -0.0, 32.214884], [-0.0, -0.0, 40.439105], [2.8605, 2.8605, 23.990663], [2.8605, 2.8605, 32.214884], [2.8605, 2.8605, 40.439105], [2.8605, 2.8605, 0.0], [-0.0, -0.0, 28.102773], [-0.0, -0.0, 36.326994], [-0.0, -0.0, 44.551215], [2.8605, 2.8605, 28.102773], [2.8605, 2.8605, 36.326994], [2.8605, 2.8605, 44.551215], [2.886632, 5.570242, 26.046718], [2.886632, 5.570242, 34.270939], [2.886632, 5.570242, 42.49516], [5.694868, 2.709742, 26.046718], [5.694868, 2.709742, 34.270939], [5.694868, 2.709742, 42.49516], [2.834368, 0.150758, 21.934608], [2.834368, 0.150758, 30.158829], [2.834368, 0.150758, 38.38305], [2.834368, 0.150758, 46.607271], [0.026132, 3.011258, 30.158829], [0.026132, 3.011258, 38.38305], [0.026132, 3.011258, 46.607271]]}, "structure_after_relaxing_A": {"symbols": ["O", "O", "O", "O", "O", "O", "O", "O", "O", "O", "O", "O", "O", "O", "O", "O", "O", "O", "O", "O", "O", "O", "O", "O", "O", "O", "O", "O", "O", "O", "O", "O", "O", "Zr", "Zr", "Zr", "Zr", "Zr", "Zr", "Zr", "Zr", "Zr", "Zr", "Zr", "Ca", "Ca", "Ca", "Ca", "Ca", "Ca", "Ca", "Ca", "Ca", "Ca", "Ca", "O", "O", "O", "O", "O", "O", "O", "O", "O", "O", "O", "O", "O", "O", "O", "O", "O", "O", "O", "O", "O", "O", "O", "O", "O", "O", "O", "O", "O", "O", "O", "O", "O", "O", "O", "O", "O", "O", "O", "Hf", "Hf", "Hf", "Hf", "Hf", "Hf", "Hf", "Hf", "Hf", "Hf", "Hf", "Hf", "Hf", "Sr", "Sr", "Sr", "Sr", "Sr", "Sr", "Sr", "Sr", "Sr", "Sr", "Sr", "Sr", "Sr"], "cell": [[5.721, 0.0, 0.0], [0.0, 5.721, 0.0], [0.0, 0.0, 48.663326]], "positions": [[1.180938, 1.69061, 48.312683], [1.149339, 1.710638, 7.528465], [1.15176, 1.708458, 15.492705], [4.009839, 1.149862, 8.423976], [4.008304, 1.150499, 16.407578], [1.693056, 4.542895, 48.31563], [1.711161, 4.571138, 7.528465], [1.709922, 4.572348, 15.51208], [4.571661, 4.010362, 8.423976], [4.570506, 4.013511, 16.406614], [0.598111, 0.228771, 2.003432], [0.612717, 0.233146, 9.970276], [0.608843, 0.254672, 17.945883], [2.268774, 3.082531, 1.99347], [2.247783, 3.093646, 9.970276], [2.246579, 3.074736, 17.940381], [1.152787, 1.70569, 4.437502], [1.149339, 1.710638, 12.412087], [1.112628, 1.736276, 20.396047], [4.002255, 1.141335, 3.531695], [4.009839, 1.149862, 11.516576], [3.989621, 1.14584, 19.537876], [1.707584, 4.565029, 4.43458], [1.711161, 4.571138, 12.412087], [1.677452, 4.550769, 20.30035], [4.579299, 4.002461, 3.531347], [4.571661, 4.010362, 11.516576], [4.532902, 4.036053, 19.502813], [5.102663, 5.485419, 5.983228], [5.108283, 5.487854, 13.958386], [3.477983, 2.62513, 5.981607], [3.473217, 2.627354, 13.958386], [3.408678, 2.772924, 21.971568], [0.018119, -0.008001, 0.012714], [0.0, 0.0, 7.976221], [-0.002204, 0.006983, 15.952305], [2.8605, 2.8605, 7.976221], [2.859783, 2.859401, 15.951079], [-0.006727, 0.001404, 3.992316], [0.0, 0.0, 11.964331], [0.001529, 0.001736, 19.932357], [2.866423, 2.86108, 3.988673], [2.8605, 2.8605, 11.964331], [2.834287, 2.85526, 19.93808], [2.908728, 5.468284, 1.967835], [2.921313, 5.460807, 9.970276], [2.914522, 5.453159, 17.954578], [5.671565, 2.608652, 1.968899], [5.660187, 2.600307, 9.970276], [5.653491, 2.619017, 17.965346], [2.79453, 0.260403, 5.978508], [2.799687, 0.260193, 13.958386], [0.065496, 3.120443, 5.979168], [0.060813, 3.120693, 13.958386], [0.036333, 3.10454, 22.006958], [1.170366, 1.690759, 23.618933], [1.208099, 1.652802, 31.932015], [1.208715, 1.654714, 40.15572], [4.044452, 1.197362, 24.304726], [4.068599, 1.207698, 32.497752], [4.069626, 1.21081, 40.721685], [4.026514, 1.176383, 0.390773], [1.631957, 4.50495, 23.703912], [1.652401, 4.513302, 31.932015], [1.652192, 4.514924, 40.155881], [4.496221, 4.083724, 24.335584], [4.512901, 4.068198, 32.497752], [4.512386, 4.071429, 40.721692], [4.542525, 4.02568, 0.390627], [0.392636, 0.108453, 26.04629], [0.372836, 0.081965, 34.270939], [0.376225, 0.08661, 42.493976], [2.473619, 2.924077, 26.046974], [2.487664, 2.942465, 34.270939], [2.486155, 2.946896, 42.496435], [1.214023, 1.648402, 28.403362], [1.208099, 1.652802, 36.609863], [1.220606, 1.649263, 44.837811], [4.076202, 1.213133, 27.824453], [4.068599, 1.207698, 36.044126], [4.077393, 1.223698, 44.254711], [1.64987, 4.509321, 28.383466], [1.652401, 4.513302, 36.609863], [1.642366, 4.510375, 44.837528], [4.505816, 4.07729, 27.811767], [4.512901, 4.068198, 36.044126], [4.50634, 4.082927, 44.253927], [5.279402, 5.500483, 21.973438], [5.348406, 5.635743, 30.158707], [5.348164, 5.639035, 38.38305], [5.318023, 5.635627, 46.603888], [3.23579, 2.781679, 30.15927], [3.233336, 2.778535, 38.38305], [3.262897, 2.776421, 46.613831], [-0.014779, 0.013541, 23.993819], [0.0, 0.0, 32.214884], [0.000462, 0.002315, 40.43875], [2.865711, 2.868168, 23.988645], [2.8605, 2.8605, 32.214884], [2.860466, 2.862734, 40.440143], [2.843022, 2.853006, 0.012316], [0.004067, 0.002115, 28.102771], [0.0, 0.0, 36.326994], [-0.003434, 0.00916, 44.549362], [2.859167, 2.856196, 28.102356], [2.8605, 2.8605, 36.326994], [2.866058, 2.869998, 44.554471], [2.89326, 5.555621, 26.067391], [2.886632, 5.570242, 34.270939], [2.886738, 5.575357, 42.492219], [5.690154, 2.712625, 26.052308], [5.694868, 2.709742, 34.270939], [5.696186, 2.715159, 42.49152], [2.819852, 0.190168, 21.995631], [2.835155, 0.14938, 30.159605], [2.834368, 0.150758, 38.38305], [2.825994, 0.175781, 46.584265], [0.025766, 3.012185, 30.161739], [0.026132, 3.011258, 38.38305], [0.035116, 3.034466, 46.582862]]}}, "run_times": ["r²SCAN relaxation of a strained layer in the DFT code, 4 runs (20 atoms): 57 to 91 s each on 16 vCPUs (Intel Xeon).", "r²SCAN bands and permittivity of a strained layer in the DFT code, 2 runs (20 atoms): 86 to 88 s each on 16 vCPUs (Intel Xeon).", "r²SCAN, HSE06, dielectric-dependent hybrid and spin–orbit levels of a strained layer in the DFT code, 2 runs (20 atoms): 133 to 200 s each on 16 vCPUs (AMD EPYC, Intel Xeon).", "r²SCAN relaxation of the superlattice (120 atoms): 273 s on 16 vCPUs (Intel Xeon)."]}